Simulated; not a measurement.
{"formula": "WP4", "space_group": "C2/c", "property": "band gap", "method": {"name": "HSE06, without phonons or spin–orbit coupling, but for the values that name the coupling", "program": "dft", "known_error": "In our tests HSE06 closed several narrow gaps, of up to 0.3 eV, and an optical one of 0.75 eV. A zero can also be false where the real crystal has a lower symmetry."}, "structure": {"cell": {"a": 5.325, "b": 11.145, "c": 5.874, "beta": 110.99}, "sites": [["W", "4e", 0, 0.0599, 0.25], ["P", "8f", 0.2215, 0.4064, 0.3169], ["P", "8f", 0.2228, 0.2772, 0.8118]], "relaxed_in": "r²SCAN", "starting_structure": "a calculated one from the Alexandria database"}, "values": {"band_gap_eV": 0.0, "band_gap_with_spin_orbit_eV": 0.0}, "ground_state": {"method": "r²SCAN", "program": "dft", "energy_above_hull_meV_per_atom": 0, "band_gap_eV": 0.0, "band_gap_with_spin_orbit_eV": 0.0, "magnetic_order": "none"}, "notes_on_the_results": {"notes": ["The valence and conduction bands overlap, by at least 0.24 eV.", "When HSE06 is made self-consistent with spin–orbit coupling, any gap is still under 0.05 eV."]}, "run_times": {"this_property": ["HSE06 single point with band energies (10 atoms, 5×5×5 k-mesh, bands at 8 k-points): 23 s on 16 vCPUs (AMD EPYC).", "HSE06+SOC single point with band energies (10 atoms, 5×5×5 k-mesh, bands at 3 k-points): 3.0 min on 16 vCPUs (AMD EPYC).", "Together these used 53 vCPU-minutes."]}}